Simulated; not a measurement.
{"formula": "Zr2ZnSi2", "space_group": "C2/m", "property": "orbital make-up of the electronic states", "method": {"name": "r²SCAN, with Löwdin's projections of the states", "program": "our DFT code", "known_error": "In our tests on 61 crystals, our DFT code and VASP agreed within 0.05 eV on a centre and 1 point on a share nine times in ten, but another choice of orbitals often changes a share by 10 to 60% of itself, and typically moves a centre by 0.1 eV, or by 0.3 for an early metal's d and 0.7 for a metal's p."}, "notes": ["Our DFT code projects the states on free atoms' orbitals, made orthogonal by Löwdin's method, and our own script averages over energy, so counts and shares are approximate.", "A shell's centre is the mean energy of the middle 80% of its filled states, over all its element's atoms, and its marks are the means around their 10% and 90% points. Its count includes its share of the bonds, so a formally empty shell has one too.", "In our tests against measurement (in arXiv:1505.05245 and arXiv:2007.11150), r²SCAN put the d states of Zn and Cd 1.6 to 3.2 eV too high.", "Energies are from the Fermi level, and states are counted down to −17 eV. A shell may have gaps between its marks, so its centre is a mean and needn't be a level. Weight in a distant band can pull a mark far out, and the centre too.", "Densities of states are of both spins, and are converged to about 5%, except beside narrow peaks and in dips. Those at the Fermi level are averaged over about 0.1 eV, so beside a steep edge they take in its tail.", "The rest of the states lies in shells that aren't named, such as most elements' outer s, or in no orbital, as between the atoms. Most metals' empty p shells aren't projected on, so their neighbours' counts and shares take in part of that weight."], "values": {"filled_shells": {"Zr 4d": {"electrons_per_atom": 3.3, "centre_eV": -2.36, "lower_mark_eV": -6.7, "upper_mark_eV": -0.6}, "Zn 3d": {"electrons_per_atom": 9.9, "centre_eV": -8.21, "lower_mark_eV": -8.6, "upper_mark_eV": -7.7}, "Si 3p": {"electrons_per_atom": 3.2, "centre_eV": -3.8, "lower_mark_eV": -7.5, "upper_mark_eV": -1.7}}, "states_at_the_fermi_level_per_eV_per_atom": 0.25, "mean_states_per_eV_per_atom_in_ranges_from_the_fermi_level": {"−1.5 to 0 eV": 0.46, "−0.3 to 0 eV": 0.26, "0 to 0.3 eV": 0.25, "0 to 1.5 eV": 0.42}, "shares_at_the_fermi_level_percent": {"Zr 4d": 79, "Si 3p": 11, "Zn 3d": 1, "the rest": 10}, "states_at_the_fermi_level_per_eV_per_atom_of_its_element": {"Zr 4d": 0.48, "Zn 3d": 0.01, "Si 3p": 0.065}}, "structure": {"cell": {"a": 10.143, "b": 3.874, "c": 9.598, "beta": 116.54}, "sites": [["Zr", "4i", 0.0112, 0, 0.178], ["Zr", "4i", 0.1928, 0, 0.6065], ["Zn", "4i", 0.292, 0, 0.1626], ["Si", "4i", 0.3643, 0, 0.9374], ["Si", "4i", 0.467, 0, 0.6048]], "relaxed_in": "r²SCAN", "starting_structure": "a calculated one from the Alexandria database"}, "ground_state": {"method": "r²SCAN", "program": "our DFT code", "energy_above_hull_meV_per_atom": 47, "magnetic_order": "none"}, "notes_on_the_results": {"notes": ["Within 1.5 eV of the Fermi level the density of states, per eV and atom and averaged over about 0.1 eV, is highest (0.68) at −1.30 eV. It stays above half of that from −1.93 to −0.38 eV, which reaches beyond those 1.5 eV. Within 1.5 eV of the Fermi level it is lowest (0.23) at +0.05 eV."]}, "run_times": {"this_property": ["Our DFT code, r²SCAN single point with density of states (10 atoms, 10×10×10 k-mesh, 19×19×19 k-mesh for the density of states): 85 s on 16 vCPUs (AMD EPYC)."]}}